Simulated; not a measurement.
{"formula": "Ni2RhIr", "space_group": "Cm", "property": "relaxed structure and formation energy", "method": {"name": "r²SCAN", "program": "our DFT code", "known_error": "On magnetic metals in our tests, it missed measured formation enthalpies by 0.08 eV per atom and volumes by 2% on average. Its competing phases and elements may have used any of our builds. Put on one zero, their energies agreed within 0.13 meV per atom in nine of ten, but about one magnetic run in fifty ended in another state."}, "notes": ["A learned potential took the relaxation's first steps, and DFT finished it. No distortion of lower symmetry was looked for, except any that an order of spins or orbitals brings, so the crystal may be unstable against one.", "The values with spin–orbit coupling rest on a further run, with no atom moved and the spins started along c. All the others leave it out. In our tests on six compounds, our DFT code and VASP differed by 0.01 eV per atom on average in the coupling's effect on the formation energy.", "The hull is built from a list of measured and predicted phases of these elements, in the same method. Most of those were relaxed by a learned potential and then loosely by DFT, which in a few left the potential's cell as it was.", "In our tests the cohesive energies of 22 transition metals missed by 0.4 eV per atom on average, and a compound carries its elements' errors in proportion.", "The states at the Fermi level are averaged over about 0.1 eV.", "A label such as Ni1 counts that element's sites, in the structure's order.", "The formation energy is relative to ferromagnetic fcc Ni, fcc Rh and fcc Ir."], "caution": "Some of these results are doubtful; see the notes after them.", "structure": {"cell": {"a": 8.652, "b": 2.644, "c": 4.41, "beta": 100.78}, "sites": [["Ni", "2a", 0, 0, 0], ["Ni", "2a", 0.2527, 0, 0.7629], ["Rh", "2a", 0.5003, 0, 0.5046], ["Ir", "2a", 0.7493, 0, 0.2548]], "relaxed_in": "r²SCAN", "before_relaxation": {"source": "a calculated one from the Alexandria database", "space_group": "Cm", "cell": {"a": 8.715, "b": 2.688, "c": 4.429, "beta": 101}, "sites": [["Ni", "2a", 0, 0, 0], ["Ni", "2a", 0.2524, 0, 0.763], ["Rh", "2a", 0.4993, 0, 0.5026], ["Ir", "2a", 0.7479, 0, 0.2541]]}}, "values": {"formation_energy_eV_per_atom": 0.027, "energy_above_hull_meV_per_atom": 42, "cohesive_energy_eV_per_atom": 5.44, "band_gap_eV": 0.0, "states_at_fermi_level_per_eV_per_atom": 1.29, "unenhanced_sommerfeld_coefficient_mJ_per_K2_per_mol_of_atoms": 3.05, "density_g_per_cm3": 13.82, "volume_Å3_per_atom": 12.39, "magnetic_order": "ferromagnetic", "kind_of_order_is_decided_in_this_method": false, "net_moment_μB_per_formula_unit": 1.64, "formation_energy_with_spin_orbit_eV_per_atom": 0.017, "band_gap_with_spin_orbit_eV": 0.0, "states_at_fermi_level_with_spin_orbit_per_eV_per_atom": 1.31, "dimensions_of_bonding": 3, "is_polar": true, "nearest_neighbours_Å": {"Ni–Ir": 2.55, "Ni–Rh": 2.55}, "neighbours": {"Ni1": "4 Rh (2 at 2.55 and 2 at 2.59 Å), 5 Ni (2 at 2.57, 1 at 2.59 and 2 at 2.64 Å) and 3 Ir (2 at 2.60 and 1 at 2.62 Å) [cuboctahedron]", "Ni2": "4 Ir (2 at 2.55 and 2 at 2.60 Å), 5 Ni (2 at 2.57, 1 at 2.59 and 2 at 2.64 Å) and 3 Rh (1 at 2.61 and 2 at 2.62 Å) [cuboctahedron]", "Rh": "7 Ni at 2.55 to 2.62 Å, 3 Ir at 2.60 Å and 2 Rh at 2.64 Å [cuboctahedron]", "Ir": "7 Ni (2 at 2.55, 4 at 2.60 and 1 at 2.62 Å), 3 Rh at 2.60 Å and 2 Ir at 2.64 Å [cuboctahedron]"}, "lowest_mixture_of_other_formulas": [{"formula": "Rh2Ir", "space_group": "Immm", "share_of_atoms": 0.375, "formation_energy_eV_per_atom": -0.025, "structure_is_from": "Alexandria"}, {"formula": "Ni", "share_of_atoms": 0.375}, {"formula": "NiIr", "space_group": "I4_1/amd", "share_of_atoms": 0.25, "formation_energy_eV_per_atom": -0.021, "structure_is_from": "Alexandria"}], "energy_above_that_mixture_meV_per_atom": 42}, "notes_on_the_results": {"notes": ["Another structure of this formula, one built by analogy with a form of Mn₂RhIr, in space group Fm-3m, lies 91 meV per atom above the crystal.", "The magnetic order is undecided, since the lowest states are too close to rank with confidence. DFT often gives a metal weak moments that the real one lacks, so this one's may not be real."]}, "run_times": {"relaxation_and_ground_state": ["The learned potential PET-OMat, first guess at the structure, which DFT may not use (4 atoms): 11 s on 4 vCPUs (AMD EPYC).", "Our DFT code, r²SCAN single point, 18 runs: from 12 s (4 atoms, 640 k-points, light settings) to 2.3 min (8 atoms, 320 k-points, spin-polarised, light settings) on 4 vCPUs (Intel Xeon), summing to 15 min.", "Our DFT code, r²SCAN single point, 10 runs (8 atoms, spin-polarised): from 12 s (320 k-points, light settings) to 2.0 min (2,352 k-points) on 16 vCPUs (Intel Xeon), summing to 7.0 min.", "Our DFT code, r²SCAN relaxation, 11 runs: from 13 s (4 atoms, 900 k-points, 5 steps) to 2.8 min (8 atoms, 2,352 k-points, spin-polarised, 4 steps) on 16 vCPUs, summing to 14 min.", "Our DFT code, r²SCAN single point, 2 runs (8 atoms, 320 k-points, spin-polarised, light settings): 58 to 92 s each on 16 vCPUs (Intel Xeon).", "Our DFT code, r²SCAN single point with band energies, 2 runs (4 atoms, 4,704 k-points, bands at 574 k-points, spin-polarised): 51 s to 1.7 min each on 16 vCPUs (Intel Xeon).", "Our DFT code, r²SCAN single point with density of states (4 atoms, 3,430 k-points, spin-polarised): 63 s on 16 vCPUs (Intel Xeon).", "Our DFT code, r²SCAN+SOC single point with density of states (4 atoms, 3,430 k-points): 2.0 min on 16 vCPUs (Intel Xeon).", "Together these used 8.8 vCPU-hours."]}}